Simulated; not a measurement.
{"formula": "Ge2V2O7", "space_group": "C2/c", "property": "lattice thermal conductivity", "of": {"temperature_K": 600}, "method": {"name": "the phonons' Boltzmann equation with three-phonon, four-phonon and isotope scattering but none by spins, and wave-like tunnelling between branches, on forces from r²SCAN+U", "program": "The DFT code, phono3py 4.13 and FourPhonon 1.3, with our own scripts for the force constants", "known_error": "In our test of r²SCAN near 300 K on 7 crystals with such strongly damped phonons, it was typically a factor of 1.4 from the measured value, and mostly too low. None of those was a metal or a magnet, or held hydrogen."}, "notes": ["The crystal is taken as perfectly ordered, and any mixing of its elements on one kind of site, as in a solid solution, would usually lower the conductivity, and greatly if their masses differ widely.", "The conductivity is a mean over directions, for the perfect lattice as it is at 0 K, whether or not that survives to this temperature.", "The force constants were fitted to the forces in 70 randomly displaced supercells, with Born charges found by perturbation theory with PBEsol+U, on the crystal as relaxed in that, with a U of 2.4 eV on V.", "The forces are those of the antiferromagnetic state that was calculated, at 0 K. Heat that the spins carry is left out, and so is their scattering of phonons. That scattering would lower the lattice's part, above all where the spins are disordered. In our test at 300 K, MnF₂, MnO and MnTe, and NiO and Fe₂O₃ with a U, came out at 0.7 to 1.4 times their measured conductivities, but Cr₂O₃ at 3.4 times.", "The strongest bonds set the cubic forces' share, which says little of a loosely held atom.", "The carriers' medians are weighted by the heat that each mode carries, and that of the free path needn't be the product of the other two. These medians follow whichever modes still carry the heat, so more scattering can raise them.", "Branches are counted from the lowest at each wavevector.", "The phonons' mesh has 250 wavevectors, and a listed mode's share of the heat is that of all its equivalent wavevectors together. The modes nearest Γ also stand for the longer waves that the mesh misses, so their shares, and those of the lowest frequencies, depend on the mesh. The four-phonon rates are sampled at random, so the lifetime and share of a mode that is scattered mostly that way can be far off.", "Tunnelling between branches is in the conductivity, and is left out of the shares of the heat and of the medians.", "The grains' walls are taken to scatter every phonon. The values by axis within one grain have the bulk crystal's tunnelling.", "An element's sites are numbered in the order in which the structure lists them.", "The heat capacity and the diffusivity too are the vibrations' alone.", "Wavevectors q are in the reciprocal axes of the conventional cell.", "The remaining notes are on the crystal's structure and ground state.", "In our tests on oxides, the gap in r²SCAN with a U missed measured ones by 0.5 eV on average, and was about as often too wide as too narrow.", "r²SCAN+U can choose the wrong magnetic order, or give one to a crystal that really has none."], "caution": "Some of these results are doubtful; see the notes after them.", "structure": {"cell": {"a": 7.238, "b": 8.256, "c": 9.985, "beta": 110.05}, "sites": [["Ge", "8f", 0.1966, -0.0024, 0.2058], ["V", "8f", 0.0529, 0.3268, 0.9795], ["O", "4e", 0, 0.0752, 0.25], ["O", "8f", 0.099, 0.4776, 0.1354], ["O", "8f", 0.1482, 0.1833, 0.6152], ["O", "8f", 0.245, 0.1518, 0.099]], "relaxed_in": "r²SCAN+U (U = 1 eV on V)", "starting_structure": "a calculated one from the Materials Project"}, "values": {"conductivity_W_per_m_K": 2.9, "conductivity_by_axis_W_per_m_K": {"a": 2.6, "b": 3.0, "c": 3.0}, "principal_conductivities_W_per_m_K": [2.6, 3.0, 3.1], "isotopically_pure_conductivity_W_per_m_K": 2.9, "conductivity_in_100_nm_grains_W_per_m_K": 2.3, "conductivity_by_axis_within_one_100_nm_grain_W_per_m_K": {"a": 2.1, "b": 2.4, "c": 2.4}, "frequency_below_which_heat_is_carried_in_100_nm_grains_cm-1": {"50%": 61, "90%": 281}, "percent_of_heat_by_the_lowest_three_branches_in_100_nm_grains": 62, "lattice_thermal_diffusivity_mm2_per_s": 1.0, "isochoric_heat_capacity_MJ_per_m3_K": 2.94, "heat_carriers": {"median_free_path_nm": 24, "median_speed_km_per_s": 3.0, "median_lifetime_ps": 8.4, "percent_of_heat_capacity_that_carries_half_the_heat": 0.39}, "frequency_below_which_heat_is_carried_cm-1": {"50%": 48, "90%": 228}, "percent_of_heat_by_frequency_cm-1": {"0 to 50": 52, "50 to 100": 24, "100 to 150": 7, "150 to 200": 5, "200 to 250": 3, "250 to 300": 2, "300 to 350": 2, "over 350": 4}, "percent_of_heat_by_branch": {"1": 30, "2": 32, "3": 11, "4": 2, "5": 1, "6": 1, "7 to 66": 23}, "modes_that_carry_the_most_heat": [{"branch": 1, "at": "q = (0, 0, 1/5)", "equivalent_wavevectors": 2, "frequency_cm-1": 23, "speed_km_per_s": 3.3, "lifetime_ps": 55, "percent_of_heat": 4.8}, {"branch": 2, "at": "q = (0, 1/5, 0)", "equivalent_wavevectors": 2, "frequency_cm-1": 33, "speed_km_per_s": 4.0, "lifetime_ps": 26, "percent_of_heat": 4.0}, {"branch": 1, "at": "q = (0, 1/5, 0)", "equivalent_wavevectors": 2, "frequency_cm-1": 25, "speed_km_per_s": 3.1, "lifetime_ps": 41, "percent_of_heat": 4.0}, {"branch": 3, "at": "q = (0, 0, 1/5)", "equivalent_wavevectors": 2, "frequency_cm-1": 48, "speed_km_per_s": 6.6, "lifetime_ps": 10, "percent_of_heat": 3.6}, {"branch": 1, "at": "q = (1/5, 0, −1/5)", "equivalent_wavevectors": 2, "frequency_cm-1": 26, "speed_km_per_s": 3.2, "lifetime_ps": 30, "percent_of_heat": 3.5}, {"branch": 2, "at": "q = (1/5, 0, −1/5)", "equivalent_wavevectors": 2, "frequency_cm-1": 31, "speed_km_per_s": 3.1, "lifetime_ps": 30, "percent_of_heat": 3.3}, {"branch": 2, "at": "q = (0, 1/5, 1/5)", "equivalent_wavevectors": 4, "frequency_cm-1": 36, "speed_km_per_s": 3.3, "lifetime_ps": 19, "percent_of_heat": 3.3}, {"branch": 2, "at": "q = (1/5, 1/5, −1/5)", "equivalent_wavevectors": 4, "frequency_cm-1": 43, "speed_km_per_s": 3.4, "lifetime_ps": 14, "percent_of_heat": 3.0}], "heat_capacity_weighted_anharmonic_linewidth_percent_of_frequency": 4.9, "cubic_forces_at_classical_thermal_displacements_percent_of_harmonic": 23, "four_phonon_percent_of_heat_carrying_phonons_scattering": 29, "tunnelling_percent_of_conductivity": 26}, "ground_state": {"method": "r²SCAN+U", "program": "dft", "energy_above_hull_meV_per_atom": 58, "magnetic_order": "antiferromagnetic"}, "notes_on_the_results": {"notes": ["The direction of the lowest principal value lies 1° from a.", "The conductivity would be 37% higher without four-phonon scattering, and unchanged in the relaxation-time approximation.", "Our own correction for the longest sound waves, which phono3py's mesh samples poorly, gives 14% of the conductivity.", "Tunnelling isn't calculated again for the mean values without four-phonon scattering, with one isotope of each element and in grains, but is held at 0.76 W/(m K).", "By the fitted force constants, the lowest optical mode at Γ is 76 cm⁻¹, with 74% of its kinetic energy on O (44% on O3 and 15% on O1) and 21% on Ge; and the lowest mode of the waves that double the cell, at q = (0, 0, 1/2), is 54 cm⁻¹, with 41% of its kinetic energy on Ge, 34% on O and 25% on V.", "At 600 K its phonons are strongly damped. Heat then also shifts their frequencies, which is left out, and can change the value by a third or more.", "A separate calculation of its harmonic spectrum, by frozen waves, found no imaginary mode at its own wavevectors."]}, "run_times": {"this_property": ["Drawing of randomly displaced supercells: 3 s on 4 vCPUs (AMD EPYC).", "r²SCAN+U single point, 74 runs (spin-polarised): from 26 s (66 atoms, 2×2×2 k-mesh) to 3.0 min (110 atoms, 2×2×2 k-mesh) on 16 vCPUs (AMD EPYC), summing to 98 min.", "PBEsol+U single point, 4 runs (22 atoms, spin-polarised): from 18 s (24 k-points, light settings) to 37 s (45 k-points) on 4 vCPUs (AMD EPYC), summing to 1.8 min.", "PBEsol+U single point (22 atoms, 144 k-points, spin-polarised): 29 s on 16 vCPUs (AMD EPYC).", "PBEsol+U search for the lowest filling of the orbitals, 2 runs (22 atoms, 9 k-points, spin-polarised, light settings): 14 to 40 s each on 4 vCPUs (AMD EPYC).", "PBEsol+U relaxation (22 atoms, 45 k-points, spin-polarised, 7 steps): 28 s on 16 vCPUs (AMD EPYC).", "PBEsol+U single point with band energies, 2 runs (22 atoms, 144 k-points, spin-polarised): 30 s (bands at 33 k-points) and 43 s (bands at 92 k-points) on 16 vCPUs (AMD EPYC).", "PBEsol+U DFPT permittivity and Born charges with their ground state (22 atoms, 48 k-points, 4×4×4 k-mesh for the field's response in a reduced basis, spin-polarised): 4.5 min on 16 vCPUs (AMD EPYC).", "phono3py and FourPhonon, phonon Boltzmann transport with three-phonon scattering and randomly sampled four-phonon processes, after a fit of force constants to given forces (22 atoms, 250 three-phonon q-points): 5.7 min on 16 vCPUs (AMD EPYC).", "Together these used 30 vCPU-hours."]}}